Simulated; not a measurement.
{"formula": "RuS2", "space_group": "Pnnm", "property": "refractive index and optical absorption", "method": {"name": "r²SCAN by independent particles, moved to HSE06's gap, without excitons, local fields, phonons or spin–orbit coupling", "program": "dft", "known_error": "In our tests on 54 crystals with direct gaps over 1.2 eV, it missed the refractive index measured below the gap by 3% on average, while Abbe numbers were about a quarter too high, and absorption near the edge was often only half the measured."}, "notes": ["The onsets share the error of HSE06's gap. In our tests on 13 compounds of Ru, Rh or Os without moments, to which it gave under 2.3 eV, HSE06's gap was always wider than the measured one, by 0.35 eV on average.", "Coordinates of k are in the reciprocal axes of the conventional cell."], "caution": "The crystal's structure or ground state is in some doubt; see the notes after the results.", "structure": {"cell": {"a": 4.563, "b": 5.648, "c": 3.579}, "sites": [["Ru", "2a", 0, 0, 0], ["S", "4g", 0.1969, 0.3824, 0]], "relaxed_in": "r²SCAN", "starting_structure": "a calculated one from the Alexandria database"}, "values": {"refractive_index_at_long_wavelengths": 3.59, "electronic_permittivity": 12.9, "refractive_index_at_589_nm": 4.13, "refractive_index_at_589_nm_by_polarisation": {"along a": 4.33, "along b": 4.09, "along c": 3.97}, "birefringence_at_long_wavelengths": 0.192, "birefringence_at_589_nm": 0.362, "abbe_number": null, "onset_of_direct_absorption_at_1_per_μm_eV": 2.32, "onset_above_band_gap_eV": 0.59, "onset_of_direct_absorption_at_10_per_μm_eV": 2.62, "direct_absorption_at_589_nm_per_μm": 0, "efficiency_of_an_ideal_solar_cell_0.5_μm_thick_by_direct_absorption_percent": 11.1}, "ground_state": {"method": "r²SCAN", "program": "dft", "energy_above_hull_meV_per_atom": 31, "magnetic_order": "none"}, "notes_on_the_results": {"notes": ["Every transition is moved up by 0.71 eV, which makes the least direct gap 2.31 eV, as in HSE06. The band gap in HSE06 is 1.74 eV, and without phonons nothing is absorbed between the two.", "The transition across r²SCAN's least direct gap, at a point near k = (0.43, 0, 0.16), is weak: its Kane energy 2|p|²/m is 0.82 eV, as a mean over polarisations (2.1 along a, 0.00 along b and 0.35 along c). The first transition at that point whose mean Kane energy is 1 eV or more lies 1.21 eV higher.", "Some polarisation reaches 1 per μm at 2.31 eV, and at 2.55 eV all of them do, a spread of 0.24 eV. By axis, it is first reached at 2.31 eV along a, 2.55 eV along b and 2.35 eV along c.", "Up to 9 eV, the mean ε₂, smoothed by 0.1 eV, has a peak of 23 at 4.5 eV.", "The mean index rises by 0.7005 from 656 to 486 nm, for an Abbe number of 4.5, which doesn't count, since the crystal absorbs at or near those wavelengths.", "Sunlight (AM1.5G) offers 21.5 mA/cm² above the band gap of 1.74 eV, of which a film 500 nm thick on a mirror, with no reflection at its front, absorbs 8.6 by direct transitions. With only the radiative loss of a perfect absorber with that gap, a film's efficiency would be 11.1%. With so indirect a gap a real film also absorbs with a phonon's help, as silicon does, and could be far more efficient.", "The remaining notes are on the crystal's structure and ground state.", "The crystal lies 31 meV per atom above another structure of this formula, a measured one (COD 9016356) in space group Pa-3.", "At its size, the gap in r²SCAN is typically 20 to 40% too narrow, by our tests, and can be under half the real one."]}, "run_times": {"this_property": ["HSE06 single point with band energies (6 atoms, 192 k-points, bands at 6 k-points): 13 s on 16 vCPUs (AMD EPYC).", "r²SCAN single point with independent-particle optics (6 atoms, 320 k-points, 80-point k-mesh for the optics, 58 bands, k·p interpolation between the k-points): 26 s on 4 vCPUs (AMD EPYC).", "r²SCAN single point with independent-particle optics (6 atoms, 320 k-points, 1 k-point for the optics, 20 empty bands): 10 s on 4 vCPUs (AMD EPYC).", "Together these used 5.9 vCPU-minutes."]}}